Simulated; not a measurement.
{"formula": "MgTe", "space_group": "P6_3mc", "property": "point defect", "of": {"defect": "N on Te's site"}, "method": {"name": "HSE06 supercell at one k-point, with the atoms held where r²SCAN+rVV10 left them after a search in PBEsol, and corrected for its size", "program": "VASP 6.6.1, with our DFT code for the band gap and the permittivities, and pydefect 0.10.1 for the correction", "known_error": "Only two deep acceptors' levels were checked, which were 0.06 and 0.13 eV deeper than measured; it binds localised holes less deeply than our study in r²SCAN, by up to 2 eV in the widest gaps."}, "notes": ["Charges from +3 to −1 were calculated, in a supercell of 48 atoms whose images lie 11.8 Å apart. There, at one mean-value k-point, away from Γ, VASP relaxed 16 defect structures with PBEsol, and then, with r²SCAN+rVV10, the best at each charge that the defect held. A relaxation stops, often at its first step in the second functional, once it is predicted to gain under 4 meV more in the first or 8 meV in the second, and that gain is counted. One that runs out of steps may have up to 50 meV left. The size correction (after Kumagai and Oba) uses a static permittivity of 7.1 to 7.5 by axis.", "Only the nearest neighbours are listed, so longer bonds may be left out.", "The remaining notes are on the crystal's structure and ground state.", "The gap in r²SCAN+rVV10 is typically 20 to 30% too narrow, by our tests.", "With spin–orbit coupling a gap in r²SCAN+rVV10 is usually too narrow, so it needn't be nearer the real one than the gap without."], "caution": "Some of these results are doubtful; see the notes after them.", "values": {"host_band_gap_eV": 3.38, "stable_charges": [3, 0, -1], "further_charges_may_be_stable": true, "transition_levels": [{"charges": "+3/0", "above_valence_band_eV": 0.26, "below_conduction_band_eV": 3.11}, {"charges": "0/-1", "above_valence_band_eV": 0.35, "below_conduction_band_eV": 3.02}]}, "structure": {"cell": {"a": 4.559, "c": 7.426}, "sites": [["Mg", "2b", "1/3", "2/3", 0], ["Te", "2b", "1/3", "2/3", 0.3762]], "relaxed_in": "r²SCAN+rVV10", "starting_structure": "a measured one from the Crystallography Open Database"}, "ground_state": {"method": "r²SCAN+rVV10", "program": "our DFT code", "energy_above_hull_meV_per_atom": 0, "magnetic_order": "none"}, "notes_on_the_results": {"notes": ["VASP then ran HSE06 on six of the defect's structures and on the perfect cell, with the atoms held. Those are the states that were stable in r²SCAN or might become so, and the hybrid hasn't tested any other charge. The valence-band top is the perfect cell's highest level, moved by r²SCAN's step from its k-point to the true top, and the gap of 3.4 eV is HSE06's by our DFT code. These values leave out spin–orbit coupling, which narrows the ground state's gap by 0.26 eV.", "As the Fermi level rises through the gap, the defect's charge goes from +3 to 0, then −1. (+3/0) lies 0.26 eV above the valence-band top and 3.11 eV below the conduction-band bottom. It takes more than one electron at once (negative U), and there the charge +2 lies 0.04 eV higher and +1 lies 0.18 eV higher. (0/−1) lies 0.35 eV above the valence-band top and 3.02 eV below the conduction-band bottom.", "Counting from the valence-band top, the study from r²SCAN+rVV10's energies, in the same gap, has (+3/0) unsettled at 0.02 eV; (0/−1) at 0.63 eV. That study's energy at a charge of 0 isn't plain r²SCAN's, whose self-interaction tends to spread a carrier. The trapped hole's energy is taken from its orbital, as calculated in the same structure without that carrier.", "At a charge of −1, it has 4 Mg at 2.05 Å, where Te had 4 Mg at 2.79 Å, and 4 Mg atoms have moved 0.7 Å towards the defect's site. At a charge of 0, with one unpaired electron and 92% of the atoms' spin on one N, it has 3 Mg at 2.04 Å, where Te had 4 Mg at 2.79 Å, and lies 0.8 Å off the site, and one Mg atom has moved 1.4 Å away from the defect's site. At a charge of +3, it has 1 Te at 2.08 Å and 3 Mg at 2.12 Å, where Te had 4 Mg at 2.79 Å, and lies 0.7 Å off the site, and one Te atom has moved 2.4 Å towards the defect's site.", "With self-interaction taken out, the study in r²SCAN traps a hole 0.63 eV from the valence-band top, at a charge of 0. Methods can differ by half an eV or more on such a carrier, even on one structure.", "That near the valence-band top, and at so high a charge, (+3/0) may not lie in the gap at all, given the error of the correction for the cell's size.", "HSE06 often makes so wide a gap too narrow, by a few tenths of an eV or, in the widest, by over 2 eV, so levels may lie further from one edge or both than is given, and one just inside the true gap may be missed."]}, "run_times": {"this_property": ["Our DFT code, r²SCAN single point, 2 runs (4 atoms): 2 s (75 k-points) and 3 s (320 k-points) on 4 vCPUs (AMD EPYC).", "Our DFT code, r²SCAN single point with band energies, 3 runs (4 atoms): from 2 s (75 k-points, bands at 3 k-points) to 5 s (75 k-points, bands at 60 k-points) on 4 vCPUs (AMD EPYC), summing to 10 s.", "Our DFT code, HSE06 single point with band energies (4 atoms, 48 k-points, bands at 3 k-points): 14 s on 16 vCPUs (Intel Xeon).", "Our DFT code, r²SCAN DFPT Γ-point phonons, permittivity and Born charges with their ground state (4 atoms, 75 k-points, 600-point k-mesh for the field's response in a reduced basis): 68 s on 4 vCPUs (AMD EPYC).", "pydefect, finite-size charge corrections, 29 runs: 2 to 4 s each on 4 vCPUs, summing to 69 s.", "Its runs, timed or not, include those on the perfect crystal, and the semilocal search for the defect's structures."]}}